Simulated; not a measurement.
{"formula": "CaMg14VO16", "space_group": "Pmmm", "property": "effective masses", "method": {"name": "r²SCAN+U without spin–orbit coupling or phonons, as the bare bands' conductivity masses, averaged over each edge's carriers at 300 K", "program": "The DFT code and BoltzTraP2 26.3.1"}, "notes": ["A carrier's mass is the harmonic mean over directions.", "The distance to the next band is the least at one k-point, among the states within 0.1 eV of the edge.", "The moments are held in their order, which a real crystal may have lost at 300 K. Another order, even of nearly the same energy, can halve or double a heavy mass.", "Values are capped at 50 mₑ. A heavier mass is only rough, and the interpolation's noise can make it far too light.", "The calculated cell is nearly 32 copies of a smaller one. That folds the bands, so the next band can be the same one, brought from another wavevector.", "These masses can depend strongly on the U, and with the same U two codes differed by a quarter in one of our tests. Real carriers in such a crystal may hop as small polarons, which are left out.", "The remaining notes are on the crystal's structure and ground state.", "In our tests on oxides, the gap in r²SCAN with a U missed measured ones by 0.5 eV on average, and was about as often too wide as too narrow.", "r²SCAN+U can choose the wrong magnetic order, or give one to a crystal that really has none."], "caution": "Some of these results are doubtful; see the notes after them.", "values": {"electron_mass_mₑ": 0.37, "electron_masses_by_direction_mₑ": {"along b": 0.37, "along a": 0.37, "along c": 0.38}, "electron_density_of_states_mass_mₑ": 0.37, "effective_density_of_conduction_states_at_300_K_per_cm3": 5.6e+18, "distance_to_the_next_conduction_band_of_its_spin_eV": 1.59, "hole_mass_mₑ": 35, "hole_masses_by_direction_mₑ": {"along c": 17, "along a": 39, "along b": "over 50"}, "hole_density_of_states_mass_mₑ": 19, "effective_density_of_valence_states_at_300_K_per_cm3": 2e+21, "distance_to_the_next_valence_band_of_its_spin_eV": 0.0}, "structure": {"cell": {"a": 4.274, "b": 8.497, "c": 8.538}, "sites": [["Ca", "1a", 0, 0, 0], ["Mg", "1e", 0, 0.5, 0], ["Mg", "1g", 0, 0.5, 0.5], ["Mg", "2o", 0.5, 0.2557, 0], ["Mg", "2p", 0.5, 0.2513, 0.5], ["Mg", "2s", 0.5, 0, 0.2545], ["Mg", "2t", 0.5, 0.5, 0.2508], ["Mg", "4u", 0, 0.2535, 0.2527], ["V", "1c", 0, 0, 0.5], ["O", "1b", 0.5, 0, 0], ["O", "1d", 0.5, 0, 0.5], ["O", "1f", 0.5, 0.5, 0], ["O", "1h", 0.5, 0.5, 0.5], ["O", "2m", 0, 0.2643, 0], ["O", "2n", 0, 0.256, 0.5], ["O", "2q", 0, 0, 0.2579], ["O", "2r", 0, 0.5, 0.2524], ["O", "4v", 0.5, 0.2498, 0.2505]], "relaxed_in": "r²SCAN+U (U = 1 eV on V)", "starting_structure": "a calculated one from the Materials Project"}, "ground_state": {"method": "r²SCAN+U", "program": "dft", "energy_above_hull_meV_per_atom": 46, "magnetic_order": "antiferromagnetic"}, "notes_on_the_results": {"notes": ["Holes: 16.6 mₑ along c, 39.3 along a and 3300 along b, with a harmonic mean of 34.8. Their density-of-states mass, with all bands and valleys, is 18.7 mₑ. At the edge's own wavevector, the next band of its spin lies 0.05 eV lower. Among the states within 0.1 eV of the edge, that vertical distance falls to zero.", "The remaining notes are on the crystal's structure and ground state.", "The lowest calculated mixture of competing phases rests on the fitted energy of V, with which that metal's compounds are usually off by 0.1 eV for each of its atoms, and seldom by over 0.3. Alloys and other metal-rich compounds of V are left out in r²SCAN+U, and one of them might lower the mixture."], "on_the_method": {"known_error": "We have no test on magnets or on bands as narrow as its holes', whose masses depend strongly on the functional and the U, and whose real carriers often hop as small polarons."}}, "run_times": {"this_property": ["r²SCAN+U single point with band energies, 7 runs (64 atoms, 72 k-points, spin-polarised): from 38 s (bands at 1 k-point) to 6.0 min (bands at 320 k-points) on 16 vCPUs (AMD EPYC), summing to 20 min.", "BoltzTraP2, band interpolation and Boltzmann transport (64 atoms, 8 bands, 203 irreducible k-points): 11 s on 4 vCPUs (Intel Xeon).", "Together these used 5.3 vCPU-hours."]}}